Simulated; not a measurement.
{"formula": "CsRbGeI4", "space_group": "I4mm", "property": "refractive index and optical absorption", "method": {"name": "r²SCAN+rVV10 by independent particles, moved to HSE06's gap, without excitons, local fields, phonons or spin–orbit coupling", "program": "dft", "known_error": "In our tests on 54 crystals with direct gaps over 1.2 eV, it missed the refractive index measured below the gap by 3% on average, while Abbe numbers were about a quarter too high, and absorption near the edge was often only half the measured."}, "notes": ["If p, d or f levels of I form a band edge, spin–orbit coupling mixes them, which can shrink the spread between polarisations.", "The onsets share the error of HSE06's gap. In our tests on 31 oxides and halides of Zn, Cd, Ga, In, Ge, Sn or Sb, HSE06's gap was nearly always narrower than the measured one, by 0.55 eV on average.", "If this is a halide perovskite, its gap with the coupling is far too narrow: in our tests by 0.5 eV with germanium, and in static cubic cells by 1.1 to 2.1 with tin and 1.5 with lead.", "Coordinates of k are in the reciprocal axes of the conventional cell.", "The remaining notes are on the crystal's structure and ground state.", "With spin–orbit coupling a gap in r²SCAN+rVV10 is usually too narrow, so it needn't be nearer the real one than the gap without."], "caution": "Some of these results are doubtful; see the notes after them.", "structure": {"cell": {"a": 5.806, "c": 18.636}, "sites": [["Cs", "2a", 0, 0, 0], ["Rb", "2a", 0, 0, 0.2791], ["Ge", "2a", 0, 0, 0.6415], ["I", "2a", 0, 0, 0.4759], ["I", "2a", 0, 0, 0.8003], ["I", "4b", 0, 0.5, 0.1426]], "relaxed_in": "r²SCAN+rVV10", "starting_structure": "a calculated one from the Alexandria database"}, "values": {"refractive_index_at_long_wavelengths": 2.47, "electronic_permittivity": 6.1, "refractive_index_at_589_nm": 2.75, "refractive_index_at_589_nm_by_polarisation": {"across c": 2.99, "along c": 2.28}, "birefringence_at_long_wavelengths": 0.501, "birefringence_at_589_nm": 0.709, "abbe_number": null, "onset_of_direct_absorption_at_1_per_μm_eV": 1.31, "onset_above_band_gap_eV": 0.0, "onset_of_direct_absorption_at_10_per_μm_eV": 1.74, "direct_absorption_at_589_nm_per_μm": 15, "efficiency_of_an_ideal_solar_cell_0.5_μm_thick_by_direct_absorption_percent": 33.3}, "ground_state": {"method": "r²SCAN+rVV10", "program": "dft", "energy_above_hull_meV_per_atom": 26, "magnetic_order": "none"}, "notes_on_the_results": {"notes": ["Every transition is moved up by 0.31 eV, which makes the least direct gap 1.31 eV, as in HSE06. That is also its band gap.", "The transition across r²SCAN+rVV10's least direct gap, at the zone-boundary point k = (0.5, 0.5, 0), is allowed: its Kane energy 2|p|²/m is 4.59 eV, as a mean over polarisations (6.9 across c and 0.00 along c). Another strong transition lies only 0.05 eV higher, and isn't counted.", "Some polarisation reaches 1 per μm at 1.31 eV, and at 2.61 eV all of them do, a spread of 1.29 eV. By axis, it is first reached at 1.31 eV across c and 2.61 eV along c.", "Up to 8 eV, the mean ε₂, smoothed by 0.1 eV, has peaks of 7.1 at 2.4 eV, 4.0 at 3.5 eV, 5.3 at 4.6 eV and 4.9 at 7.7 eV.", "Light of 589 nm lies above the direct gap, so the index there is the real part of a complex one, which we haven't tested and which can change fast with the wavelength. The mean index doesn't rise from 656 nm to 486, where it is 2.69 and 1.75, so it has no Abbe number.", "Sunlight (AM1.5G) offers 35.5 mA/cm² above the band gap of 1.31 eV, of which a film 500 nm thick on a mirror, with no reflection at its front, absorbs 35.5. With only the radiative loss of a perfect absorber with that gap, a film's efficiency would be 33.3%.", "Spin–orbit coupling, which is left out, narrows the least direct gap by 0.14 eV, and may move the onsets by as much.", "The remaining notes are on the crystal's structure and ground state.", "At its size, the gap in r²SCAN+rVV10 is typically 20 to 40% too narrow, by our tests, and can be under half the real one."]}, "run_times": {"this_property": ["HSE06 single point with band energies (7 atoms, 75 k-points, bands at 3 k-points): 37 s on 16 vCPUs (Intel Xeon).", "r²SCAN+rVV10 single point with independent-particle optics (7 atoms, 75 k-points, 102 bands, k·p interpolation between the k-points): 65 s on 4 vCPUs (Intel Xeon).", "r²SCAN+rVV10 single point with independent-particle optics (7 atoms, 75 k-points, 1 k-point for the optics, 14 empty bands): 48 s on 4 vCPUs (Intel Xeon).", "Together these used 17 vCPU-minutes."]}}